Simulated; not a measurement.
{"title": "Dissociative adsorption, on bare wurtzite ZnO(10-10): N₂H₄ dissociates at a bond to H", "sort": "dissociative adsorption", "process": "Steps of this sort occur in chemical vapour and atomic layer deposition. These molecules and this surface are one of many combinations that were calculated for comparison, and need not be a working process.", "equation": "N₂H₄ → NHNH₂* + H*", "notation": "A star marks what is bound to the surface.", "surface": "bare wurtzite ZnO(10-10)", "molecules": ["N₂H₄, hydrazine"], "series": [{"series": "on several surfaces: N₂H₄ dissociates at a bond to H", "what_changes": "the surface", "here": "bare wurtzite ZnO(10-10)"}, {"series": "on bare wurtzite ZnO(10-10): HY dissociates at a bond to H", "what_changes": "the molecule HY", "here": "N₂H₄"}], "method": {"slab": "The slab was cut from the bulk crystal, with 4 bilayers, of which the lowest 2 are held. Its back is bare and relaxed. The cell has r²SCAN+rVV10's own lattice constants. For this record DFT relaxed all but the 64 held atoms of the slab's 128 (Zn₆₄O₆₄), in a periodic cell of 12.90 by 10.39 Å at 90° (1.34 nm²) that is 25 Å high.", "dft": "Plane-wave PAW DFT in our DFT code, with a cutoff of 540 eV (around which the plane waves fade out), the Γ point alone, Gaussian smearing of 0.01 eV and a dipole correction. Each gas is one molecule in a box, at the same cutoff. Structures were converged on r²SCAN+rVV10's own forces, to 0.03 eV/Å unless a doubt says otherwise, by our optimiser, in which a learned potential only chooses the next point. Each energy is then a single point with a search for lower electronic states, magnetic ones included. The values in HSE06-D3(BJ), rev-vdW-DF2 and RPBE are such single points on r²SCAN+rVV10's structures, and not those methods' own minima or saddles. RPBE has no dispersion term, so can put a state that dispersion binds, as it does a large adsorbed molecule, far too high. The values on a finer k-mesh are single points on the same structures. VASP 6.6.1 repeated r²SCAN+rVV10's single points, with its own PAW datasets and a cutoff of 600 eV.", "search": "Paths were searched with the potential PET-MAD (PET-MAD-S 1.6, learned from r²SCAN without spin), with D3(BJ) added. From 4 choices of reacting atoms it relaxed 213 poses with the bonds half made, tried to climb from 29 of them to saddles, and drove the bonds from 20 other starts, and found 45 paths, repeats included. The choices were of these sorts: with the molecule's H brought to an O atom bonded to three Zn, and its N to a Zn atom bonded to three O, across the bond between those; with the molecule's H brought to an O atom bonded to three Zn, and its N to a Zn atom bonded to three O; with the molecule's H brought to an O atom bonded to four Zn, and its N to a Zn atom bonded to three O, across the bond between those. A second learned potential made 151 further searches for saddles and relaxed 200 poses of the adsorbed gas. 4 of the lowest paths were then tried in DFT. The record gives one that runs downhill from the gas if there is one, and otherwise the lowest, preferring those without side reactions. Each saddle has a negative curvature in DFT, and was followed down on both sides. A lower path, or another reaction altogether, may exist. Any barrier between the gas and the path's start wasn't searched for in DFT.", "zero_point_terms": "They are harmonic, from the vibrations of 12 atoms at and around the reacting bonds, with all the others held. Each is for r²SCAN+rVV10's own states, and needn't suit a method whose value is between others.", "warnings": "The optimiser's points go through the program's interface for dynamics, which can warn of a trajectory's energy whenever the search jumps to an unrelated structure. A real change of electronic state at a given structure shows against its single point, and is then listed as a doubt."}, "known_errors": ["This sort of step missed our check against measurements. Against 2 measured activation energies of water's and methanol's sticking on Si(001), with zero-point terms added, r²SCAN+rVV10 was off by 0.45 eV on average (123% of their mean size), and too low in each. On the same structures the error was 0.27 eV (74%) in HSE06-D3(BJ), 0.33 eV (92%) in rev-vdW-DF2, 0.15 eV (40%) in RPBE. An apparent activation energy of sticking is only a rough measure of the saddle's energy from the gas. No precursor was checked.", "In 97 random steps of this kind, searched with one potential, a second search with twice the tries found a path more than 0.1 eV lower, or one with no barrier, in 16, where barriers averaged 0.9 eV. Three slower ones hadn't ended, and neither search can find a mechanism that wasn't among its routes.", "On our structures, mostly of non-metals, VASP's single points repeated 133 of r²SCAN+rVV10's barriers to 0.008 eV on average (1% of their mean size), and 159 reaction energies to 0.012 eV (1%). A finer k-mesh moved such values by under 0.01 eV on average (under 1%), and by 0.17 eV at most.", "Energies are electronic ones, extrapolated to no smearing, with no zero-point, thermal or entropy terms and no spin–orbit coupling. They hold for this slab and coverage, and the slab's size wasn't varied for this case."], "reacting_bonds": {"site_and_mechanism": "with the molecule's H brought to an O atom bonded to three Zn, and its N to a Zn atom bonded to three O, across the bond between those", "bonds_to_form": ["H131–O128", "N129–Zn120"], "bonds_to_break": ["H131–N129"], "bonds_free_to_break_or_stay": ["O128–Zn120"]}, "outcome": "One saddle was found on the path.", "values": [{"quantity": "barrier", "definition": "The energy of the saddle less that of the path's start.", "eV": {"r²SCAN+rVV10": 0.7, "HSE06-D3(BJ)": 0.69, "rev-vdW-DF2": 0.71, "RPBE": 0.65, "r²SCAN+rVV10 on a finer k-mesh": 0.7, "r²SCAN+rVV10 in VASP": 0.71}, "agreement": "The slab's 3 methods with dispersion span 0.02 eV, or 3% of r²SCAN+rVV10's value.", "zero_point_term_to_add_eV": {"r²SCAN+rVV10": -0.14}}, {"quantity": "saddle's energy from the gas", "definition": "The energy of the saddle less that of the reactants apart. It's negative where the saddle lies below the gas's level.", "eV": {"r²SCAN+rVV10": -1.28, "HSE06-D3(BJ)": -1.15, "rev-vdW-DF2": -1.12, "RPBE": -0.44, "r²SCAN+rVV10 on a finer k-mesh": -1.26, "r²SCAN+rVV10 in VASP": -1.31}, "agreement": "The slab's 3 methods with dispersion agree on the sign, and span 0.16 eV, or 12% of r²SCAN+rVV10's value. RPBE, without dispersion, has the same sign as r²SCAN+rVV10.", "zero_point_term_to_add_eV": {"r²SCAN+rVV10": -0.04}}, {"quantity": "reverse barrier", "definition": "The energy of the saddle less that of the path's end.", "eV": {"r²SCAN+rVV10": 0.44, "HSE06-D3(BJ)": 0.48, "rev-vdW-DF2": 0.43, "RPBE": 0.51, "r²SCAN+rVV10 on a finer k-mesh": 0.44, "r²SCAN+rVV10 in VASP": 0.44}, "agreement": "The slab's 3 methods with dispersion span 0.05 eV, or 11% of r²SCAN+rVV10's value.", "zero_point_term_to_add_eV": {"r²SCAN+rVV10": -0.1}}, {"quantity": "adsorption energy", "definition": "The energy of the path's start less that of the reactants apart. It's negative where the gas binds, before it reacts. Only places near the reacting sites were searched.", "eV": {"r²SCAN+rVV10": -1.98, "HSE06-D3(BJ)": -1.84, "rev-vdW-DF2": -1.82, "RPBE": -1.09, "r²SCAN+rVV10 on a finer k-mesh": -1.97, "r²SCAN+rVV10 in VASP": -2.01}, "agreement": "The slab's 3 methods with dispersion agree on the sign, and span 0.16 eV, or 8% of r²SCAN+rVV10's value. RPBE, without dispersion, has the same sign as r²SCAN+rVV10.", "zero_point_term_to_add_eV": {"r²SCAN+rVV10": 0.09}}, {"quantity": "reaction energy", "definition": "The energy of the path's end less that of the reactants apart. It's negative where the step releases energy. The product is the minimum in which this path ends, and may not be the lowest.", "eV": {"r²SCAN+rVV10": -1.72, "HSE06-D3(BJ)": -1.63, "rev-vdW-DF2": -1.55, "RPBE": -0.95, "r²SCAN+rVV10 on a finer k-mesh": -1.7, "r²SCAN+rVV10 in VASP": -1.75}, "agreement": "The slab's 3 methods with dispersion agree on the sign, and span 0.17 eV, or 10% of r²SCAN+rVV10's value. RPBE, without dispersion, has the same sign as r²SCAN+rVV10.", "zero_point_term_to_add_eV": {"r²SCAN+rVV10": 0.06}}], "rate_constants": {"about": "log₁₀ of rates in s⁻¹ over one saddle at one site, by harmonic transition-state theory. Each takes its method's energies, and r²SCAN+rVV10's quantum vibrations of the atoms that the zero-point terms cover, with those under 50 cm⁻¹ raised to that. The spread is that of the methods with dispersion. It isn't the whole error, since tunnelling, other paths, anharmonic motion and the other atoms' entropy are left out. None is given where a barrier is too low for the theory, or from a molecule that the method binds by under 3kT. They haven't been checked against measurements, and aren't rates of growth or etching.", "tables": [{"of": "From the path's start over the saddle. The molecule can desorb instead, so this doesn't rank gases by how readily they react.", "rates": [{"celsius": 100, "log10_per_second": {"r²SCAN+rVV10": 5.2, "HSE06-D3(BJ)": 5.4, "rev-vdW-DF2": 5.1, "RPBE": 5.9}, "spread_in_decades": 0.3}, {"celsius": 200, "log10_per_second": {"r²SCAN+rVV10": 6.9, "HSE06-D3(BJ)": 7.0, "rev-vdW-DF2": 6.8, "RPBE": 7.5}, "spread_in_decades": 0.2}, {"celsius": 300, "log10_per_second": {"r²SCAN+rVV10": 8.0, "HSE06-D3(BJ)": 8.1, "rev-vdW-DF2": 7.9, "RPBE": 8.5}, "spread_in_decades": 0.2}, {"celsius": 400, "log10_per_second": {"r²SCAN+rVV10": 8.8, "HSE06-D3(BJ)": 8.9, "rev-vdW-DF2": 8.7, "RPBE": 9.2}, "spread_in_decades": 0.2}]}, {"of": "Backwards from the path's end over the saddle.", "rates": [{"celsius": 100, "log10_per_second": {"r²SCAN+rVV10": 8.1, "HSE06-D3(BJ)": 7.6, "rev-vdW-DF2": 8.2, "RPBE": 7.1}, "spread_in_decades": 0.6}, {"celsius": 200, "log10_per_second": {"r²SCAN+rVV10": 9.1, "HSE06-D3(BJ)": 8.7, "rev-vdW-DF2": 9.2, "RPBE": 8.3}, "spread_in_decades": 0.5}, {"celsius": 300, "log10_per_second": {"r²SCAN+rVV10": 9.7, "HSE06-D3(BJ)": 9.4, "rev-vdW-DF2": 9.8, "RPBE": 9.1}, "spread_in_decades": 0.4}, {"celsius": 400, "log10_per_second": {"r²SCAN+rVV10": 10.2, "HSE06-D3(BJ)": 9.9, "rev-vdW-DF2": 10.2, "RPBE": 9.7}, "spread_in_decades": 0.3}]}]}, "notes": ["A separate search over sites and conformers found no product of this equation alone that lies more than 0.05 eV below this path's."], "states": {"about": "All of these are r²SCAN+rVV10's, unless a key names another method. An atom's number is its place in the cell, and a bonded neighbour is any atom within about 1.3 times the sum of the covalent radii, which at a saddle can be a mere contact. Energies count from the surface before the step, with any arriving gas far away. An imaginary wavenumber is from DFT's curvature along a direction that the optimiser's model gave, so its size is a lower limit. Stiff vibrations are the harmonic ones above 1300 cm⁻¹, of the atoms around the reacting bonds alone. A slab's gap and edges are those of the whole thin slab at its k-points, surface states and underside included, so they aren't the material's own. Where a molecule has no bound empty level, its LUMO is a state of its box. The dipole is the whole cell's, and is positive where its positive end is on top.", "in_order": [{"state": "the surface before the step", "is": "a minimum", "lengths_Å": {"O128–Zn120": 1.84}, "bonded_neighbours_Å": {"Zn120": "O128 1.84, O106 1.91, O112 1.91", "O128": "Zn120 1.84, Zn98 1.91, Zn104 1.91"}, "bader_charges_e": {"Zn120": 1.25, "O128": -1.25}, "gap_eV": {"r²SCAN+rVV10": 1.26, "HSE06-D3(BJ)": 2.55}, "band_edges_from_the_vacuum_eV": {"r²SCAN+rVV10": {"highest_filled": -5.89, "lowest_empty": -4.63}, "HSE06-D3(BJ)": {"highest_filled": -6.7, "lowest_empty": -4.15}}, "dipole_e_Å": -0.01}, {"state": "the arriving gas", "is": "a molecule of N₂H₄", "lengths_Å": {"H131–N129": 1.02}, "stiff_vibrations_per_cm": [1304, 1337, 1673, 1687, 3441, 3454, 3547, 3553], "bonded_neighbours_Å": {"N129": "H132 1.01, H131 1.02, N130 1.43", "H131": "N129 1.02"}, "bader_charges_e": {"N129": -0.69, "H131": 0.33}, "homo_lumo_gap_eV": {"r²SCAN+rVV10": 5.77, "HSE06-D3(BJ)": 6.32}}, {"state": "the path's start", "is": "a minimum", "energy_eV": -1.98, "lengths_Å": {"H131–O128": 3.79, "N129–Zn120": 2.13, "H131–N129": 1.01, "O128–Zn120": 1.88}, "stiff_vibrations_per_cm": [1457, 1648, 1664, 3007, 3057, 3512, 3533], "bonded_neighbours_Å": {"Zn120": "O128 1.88, O112 1.98, O106 1.99, N129 2.13", "O128": "Zn120 1.88, Zn98 1.89, Zn104 1.90", "N129": "H131 1.01, H132 1.04, N130 1.48, Zn120 2.13", "H131": "N129 1.01"}, "bader_charges_e": {"Zn120": 1.27, "O128": -1.27, "N129": -0.79, "H131": 0.39, "sum over the atoms from the gas": 0.15}, "gap_eV": {"r²SCAN+rVV10": 1.28, "HSE06-D3(BJ)": 2.56}, "dipole_e_Å": 0.77, "other_bonds_since_the_reactants": "Zn118–N130 formed"}, {"state": "the saddle", "is": "a saddle", "energy_eV": -1.28, "lengths_Å": {"H131–O128": 1.23, "N129–Zn120": 2.01, "H131–N129": 1.31, "O128–Zn120": 2.09}, "angles_deg": {"N129–H131–O128": 147, "Zn120–O128–H131": 69, "H131–N129–Zn120": 71, "O128–Zn120–N129": 73}, "imaginary_wavenumber_per_cm": 1135, "stiff_vibrations_per_cm": [1365, 1527, 1588, 1647, 3412, 3484, 3497], "bonded_neighbours_Å": {"Zn120": "O106 1.90, O112 1.93, O128 2.09, N129 2.01", "O128": "H131 1.23, Zn98 1.93, Zn104 1.94, Zn120 2.09", "N129": "H132 1.01, H131 1.31, N130 1.45, Zn120 2.01", "H131": "O128 1.23, N129 1.31"}, "bader_charges_e": {"Zn120": 1.27, "O128": -1.29, "N129": -0.84, "H131": 0.56, "sum over the atoms from the gas": 0.12}, "gap_eV": {"r²SCAN+rVV10": 1.28, "HSE06-D3(BJ)": 2.57}, "dipole_e_Å": 0.65, "other_bonds_since_the_reactants": "Zn118–N130 formed"}, {"state": "the path's end", "is": "a minimum", "energy_eV": -1.72, "lengths_Å": {"H131–O128": 0.97, "N129–Zn120": 1.92, "H131–N129": 2.68, "O128–Zn120": 2.15}, "stiff_vibrations_per_cm": [1423, 1647, 3338, 3467, 3473, 3755], "bonded_neighbours_Å": {"Zn120": "N129 1.92, O106 1.95, O112 1.97, O128 2.15", "O128": "H131 0.97, Zn98 1.99, Zn104 2.01, Zn120 2.15", "N129": "H132 1.02, N130 1.47, Zn120 1.92", "H131": "O128 0.97"}, "bader_charges_e": {"Zn120": 1.25, "O128": -1.25, "N129": -0.82, "H131": 0.59, "sum over the atoms from the gas": 0.09}, "gap_eV": {"r²SCAN+rVV10": 1.07, "HSE06-D3(BJ)": 2.17}, "dipole_e_Å": 0.37, "other_bonds_since_the_reactants": "Zn118–N130 formed"}]}, "structures": {"about": "Positions in Å of the reacting groups and the atoms that hold them, with the vacuum along +z. The slab is periodic in its plane, so two bonded atoms may be printed a cell apart. The minima and saddles are r²SCAN+rVV10's.", "the path's start": "Zn98 12.87 10.34 14.51; Zn104 9.68 10.33 14.48; O106 12.85 7.16 14.42; O112 9.68 7.14 14.22; Zn118 8.16 7.86 15.26; Zn120 11.19 7.86 15.26; O128 11.27 9.73 15.33; N129 10.41 6.74 16.90; N130 8.94 6.73 16.89; H131 10.73 6.94 17.84; H132 10.74 5.79 16.63; H133 8.61 6.91 17.84; H134 8.62 5.78 16.61", "the saddle": "Zn98 12.84 10.33 14.54; Zn104 9.64 10.35 14.41; O106 12.94 7.13 14.35; O112 9.67 7.13 14.24; Zn118 8.17 7.90 15.27; Zn120 11.29 7.61 15.18; O128 11.21 9.69 15.35; N129 10.52 8.02 16.99; N130 9.15 7.57 17.11; H131 10.78 9.14 16.37; H132 11.01 7.89 17.87; H133 8.68 8.08 17.86; H134 9.14 6.57 17.35", "the path's end": "Zn98 12.96 10.37 14.43; Zn104 9.58 10.31 14.38; O106 12.84 7.19 14.42; O112 9.67 7.17 14.25; Zn118 8.16 7.83 15.37; Zn120 11.21 7.57 15.42; O128 11.28 9.71 15.27; N129 10.38 7.48 17.15; N130 8.99 7.02 17.06; H131 11.19 9.86 16.22; H132 10.84 6.89 17.84; H133 8.52 7.29 17.91; H134 8.92 6.01 16.96"}, "run_times": ["search for the step's paths with the learned potential PET-MAD and D3(BJ) (134 atoms): 2,733 s on 16 vCPUs (AMD EPYC).", "first guesses at the step's saddles with the learned potential PET-MAD and D3(BJ) (134 atoms): 476 s on 16 vCPUs (AMD EPYC).", "searches for saddles and their ends with a learned potential, and not DFT, 3 runs (134 atoms): 28 to 282 s each on one shared H100.", "relaxations with a learned potential, and not DFT, 2 runs (134 atoms): 39 to 75 s each on one shared H100.", "checks of the proposed structures with the learned potential PET-MAD and D3(BJ), 2 runs (134 atoms): 26 to 162 s each on 8 vCPUs (AMD EPYC).", "r²SCAN+rVV10 relaxation in our DFT code, with the learned potential PET-MAD choosing the steps, 6 runs (128 to 134 atoms): 46 to 127 s each on 16 vCPUs (AMD EPYC, Intel Xeon).", "r²SCAN+rVV10 single point in our DFT code, with a search for lower electronic states, 10 runs (128 to 134 atoms): 47 to 249 s each on 16 vCPUs (AMD EPYC, Intel Xeon).", "r²SCAN+rVV10 relaxation of a molecule in our DFT code, with the learned potential PET-MAD choosing the steps (6 atoms): 19 s on 8 vCPUs (AMD EPYC).", "r²SCAN+rVV10 single point of a molecule in our DFT code, with a search for lower electronic states, 2 runs (6 atoms): 15 to 38 s each on 8 vCPUs (AMD EPYC, AMD EPYC 9755).", "r²SCAN+rVV10 search for saddles and their ends in our DFT code, with the learned potential PET-MAD choosing the steps (134 atoms): 981 s on 16 vCPUs (AMD EPYC).", "search for the lowest product with the learned potential PET-MAD and D3(BJ) (134 atoms): 359 s on 16 vCPUs (Intel Xeon).", "rev-vdW-DF2 single point of a molecule in our DFT code, with a search for lower electronic states (6 atoms): 17 s on 8 vCPUs (AMD EPYC).", "RPBE single point of a molecule in our DFT code, with a search for lower electronic states (6 atoms): 12 s on 8 vCPUs (AMD EPYC).", "HSE06-D3(BJ) single point of a molecule in our DFT code, with a search for lower electronic states (6 atoms): 21 s on 8 vCPUs (AMD EPYC).", "rev-vdW-DF2 single point in our DFT code, with a search for lower electronic states (128 atoms): 34 s on 16 vCPUs (AMD EPYC).", "RPBE single point in our DFT code, with a search for lower electronic states (128 atoms): 28 s on 16 vCPUs (AMD EPYC).", "HSE06-D3(BJ) single point in our DFT code, with a search for lower electronic states (128 atoms): 14 s on one H200.", "rev-vdW-DF2 single points on 3 structures in our DFT code, with a search for lower electronic states (134 atoms): 181 s on 16 vCPUs (AMD EPYC).", "RPBE single points on 3 structures in our DFT code, with a search for lower electronic states (134 atoms): 161 s on 16 vCPUs (AMD EPYC).", "HSE06-D3(BJ) single points on 3 structures in our DFT code, with a search for lower electronic states (134 atoms): 871 s on 16 vCPUs (AMD EPYC).", "r²SCAN+rVV10 single points on 3 structures in our DFT code, with a search for lower electronic states (134 atoms): 524 s on 16 vCPUs (AMD EPYC).", "r²SCAN+rVV10 force constants by finite differences in our DFT code, 4 runs (128 to 134 atoms): 472 to 864 s each on 16 vCPUs (AMD EPYC, Intel Xeon).", "r²SCAN+rVV10 force constants by finite differences in our DFT code (6 atoms): 100 s on 8 vCPUs (AMD EPYC)."]}